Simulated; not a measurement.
{"formula": "Cs2PO3F", "space_group": "Pnma", "property": "electronic permittivity and Born charges", "method": {"name": "HSE06 perturbation theory, with the ions held, on the structure from r²SCAN", "program": "dft", "known_error": "In our tests of HSE06 on 19 crystals without moments, the electronic permittivity was typically 2% from the measured one, and at worst 35% too low."}, "notes": ["The indices and the reflectance, at normal incidence, hold well below the gap and above the vibrations, and the polarisability is by Clausius and Mossotti's relation. A single permittivity is a mean over directions, and the single index and the reflectance follow from the mean electronic permittivity. The principal indices are listed lowest first, and the birefringence is their spread.", "Tensors have x along a and y in the plane of a and b, and a Born tensor is that of the atom at its site's listed position, with a row for each direction of the field. An element's sites are numbered in the structure's order.", "The structure's stability wasn't tested in HSE06.", "The remaining notes are on the crystal's structure and ground state.", "The gap in r²SCAN is typically 20 to 30% too narrow, by our tests."], "values": {"electronic_permittivity": 2.34, "refractive_index": 1.53, "principal_refractive_indices": [1.514, 1.536, 1.54], "birefringence": 0.026, "reflectance_below_the_gap": 0.044, "electronic_polarisability_Å3_per_formula_unit": 10.8, "electronic_permittivity_tensor": [[2.29, 0, 0], [0, 2.37, 0], [0, 0, 2.36]], "born_charges_e": [{"site": "Cs1", "mean": 1.37, "tensor": [[1.47, 0, 0], [0, 1.3, 0], [-0.02, 0, 1.35]]}, {"site": "Cs2", "mean": 1.32, "tensor": [[1.22, 0, 0.05], [0, 1.41, 0], [0.06, 0, 1.34]]}, {"site": "P", "mean": 3.06, "tensor": [[2.68, 0, 0.05], [0, 3.29, 0], [0.05, 0, 3.2]]}, {"site": "O1", "mean": -1.56, "tensor": [[-1.19, 0, -0.21], [0, -1.35, 0], [-0.12, 0, -2.13]]}, {"site": "O2", "mean": -1.56, "tensor": [[-1.16, -0.15, 0.04], [-0.09, -1.99, 0.4], [-0.02, 0.39, -1.52]]}, {"site": "F", "mean": -1.08, "tensor": [[-1.84, 0, 0.07], [0, -0.67, 0], [0.07, 0, -0.72]]}]}, "structure": {"cell": {"a": 8.353, "b": 6.374, "c": 11.019}, "sites": [["Cs", "4c", 0.0023, 0.25, 0.213], ["Cs", "4c", 0.3281, 0.25, 0.9167], ["P", "4c", 0.2523, 0.25, 0.5835], ["O", "4c", 0.2021, 0.25, 0.4516], ["O", "8d", 0.2156, 0.0499, 0.6514], ["F", "4c", 0.4498, 0.25, 0.5767]], "relaxed_in": "r²SCAN", "starting_structure": "a measured one from the Crystallography Open Database"}, "ground_state": {"method": "r²SCAN", "program": "dft", "energy_above_hull_meV_per_atom": 0, "magnetic_order": "none"}, "run_times": {"this_property": ["HSE06 single point (28 atoms, 8 k-points): 30 s on 16 vCPUs (Intel Xeon).", "HSE06 DFPT permittivity and Born charges with their ground state (28 atoms, 8 k-points, further k-points of its own for the field's response): 1.9 min on 32 vCPUs (Intel Xeon).", "Together these used 69 vCPU-minutes."]}}